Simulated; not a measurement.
{"formula": "CsSrNbO4", "space_group": "P2_1/m", "property": "band gap", "method": {"name": "HSE06, without phonons or spin–orbit coupling, but for the values that name the coupling", "program": "dft"}, "notes": ["HSE06's band edges were sought on its k-mesh, at points where the ground state's bands lie at or near their edges, and where its own levels pointed to a narrower gap. So a place that symmetry doesn't fix is usually taken from those bands, and is only rough.", "Coordinates of k are in the reciprocal axes of the conventional cell."], "structure": {"cell": {"a": 6.423, "b": 6.365, "c": 7.981, "beta": 106.44}, "sites": [["Cs", "2e", 0.2093, 0.25, 0.4329], ["Sr", "2e", 0.3021, 0.25, 0.9493], ["Nb", "2e", 0.7684, 0.25, 0.8467], ["O", "2e", 0.9413, 0.25, 0.6964], ["O", "2e", 0.9654, 0.25, 0.0628], ["O", "4f", 0.4229, 0.525, 0.1727]], "relaxed_in": "r²SCAN", "starting_structure": "a calculated one from the Alexandria database"}, "values": {"band_gap_eV": 5.67, "gap_type": "indirect, but nearly direct", "valence_top_at": "near k = (0.33, 0, −0.6)", "conduction_bottom_at": "Γ", "least_direct_gap_eV": 5.69, "least_direct_gap_at": "Γ", "band_gap_with_spin_orbit_eV": 5.67}, "ground_state": {"method": "r²SCAN", "program": "dft", "energy_above_hull_meV_per_atom": 76, "band_gap_eV": 4.78, "magnetic_order": "none"}, "notes_on_the_results": {"notes": ["Spin–orbit coupling doesn't change the gap in r²SCAN on this structure, and so is taken not to change HSE06's."], "on_the_method": {"known_error": "In our tests on 35 oxides of early transition metals to which it gave over 4 eV, HSE06's gap was always wider than the measured one, mostly an edge of absorption, by 1.0 eV on average."}}, "run_times": {"this_property": ["HSE06 single point with band energies (14 atoms, 3×3×3 k-mesh, bands at 8 k-points): 19 s on 16 vCPUs (Intel Xeon).", "r²SCAN+SOC single point with band energies (14 atoms, 30 k-points, with a search for the band edges over many further k-points): 17 s on 16 vCPUs (Intel Xeon).", "Together these used 9.6 vCPU-minutes.", "Of these, the runs added for a study of the band edges with spin–orbit coupling (methods run: r²SCAN+SOC) used 4.5 vCPU-minutes.", "A calculation may also rest on runs that weren't added for it."]}}